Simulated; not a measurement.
{"formula": "Al2GeO", "space_group": "I-42d", "property": "Raman spectrum", "method": {"name": "harmonic modes at Γ, from force constants by perturbation theory in r²SCAN", "program": "The DFT code, with our own scripts for the modes and their symmetries", "known_error": "In our tests on 8 metals, half of 23 measured Raman lines were met within 2.1%, but three were 13 to 15% off."}, "notes": ["Only a few kinds of bond are examined in naming a mode's motion, so it may also stretch others.", "The lines' areas aren't calculated.", "The k-points can move a metal's low modes far: in our tests a denser mesh raised one by half in one metal, and made a large imaginary one real in another.", "Wavevectors q are in the reciprocal axes of the conventional cell."], "caution": "Some of these results are doubtful; see the notes after them.", "structure": {"cell": {"a": 4.888, "c": 10.532}, "sites": [["Al", "8d", 0.3388, 0.25, 0.125], ["Ge", "4a", 0, 0, 0], ["O", "4b", 0, 0, 0.5]], "relaxed_in": "r²SCAN", "starting_structure": "a guess, made by putting other elements into a known structure and scaling its cell"}, "values": {"lines_allowed_by_symmetry": 13, "strongest_line_cm-1": null, "strongest_line_percent_of_area": null, "strongest_line_efficiency_1e-9_per_cm_per_sr": null, "total_efficiency_1e-9_per_cm_per_sr": null, "lines": [{"frequency_cm-1": 88, "symmetry": "E", "kinetic_energy_and_motion": "Ge 65%, Al 33%"}, {"frequency_cm-1": 119, "symmetry": "B1", "kinetic_energy_and_motion": "Ge 54%, Al 33%"}, {"frequency_cm-1": 190, "symmetry": "B2", "kinetic_energy_and_motion": "Al 45%, Ge 34%, O 20%"}, {"frequency_cm-1": 199, "symmetry": "E", "kinetic_energy_and_motion": "Al 74%, Ge 17%"}, {"frequency_cm-1": 248, "symmetry": "B1", "kinetic_energy_and_motion": "O 49%, Ge 39%"}, {"frequency_cm-1": 270, "symmetry": "A1", "kinetic_energy_and_motion": "Al 100%"}, {"frequency_cm-1": 309, "symmetry": "E", "kinetic_energy_and_motion": "Al 48%, Ge 31%, O 21%"}, {"frequency_cm-1": 338, "symmetry": "E", "kinetic_energy_and_motion": "Al 67%, Ge 31%"}, {"frequency_cm-1": 366, "symmetry": "B1", "kinetic_energy_and_motion": "Al 54%, O 38%; stretches Al–O"}, {"frequency_cm-1": 372, "symmetry": "B2", "kinetic_energy_and_motion": "Al 55%, O 36%; stretches Al–O"}, {"frequency_cm-1": 390, "symmetry": "E", "kinetic_energy_and_motion": "O 79%, Al 16%; stretches Al–O"}, {"frequency_cm-1": 401, "symmetry": "B2", "kinetic_energy_and_motion": "Al 61%, O 32%; stretches Al–O"}, {"frequency_cm-1": 418, "symmetry": "E", "kinetic_energy_and_motion": "O 76%, Al 24%; stretches Al–O"}], "optical_modes_by_where_symmetry_allows_them": {"Raman": "A1 + 3B1", "Raman and infrared": "3B2 + 6E", "neither Raman nor infrared": "2A2"}}, "ground_state": {"method": "r²SCAN", "program": "dft", "energy_above_hull_meV_per_atom": 376, "magnetic_order": "none"}, "notes_on_the_results": {"notes": ["In r²SCAN the crystal has no gap, so any laser would be in resonance.", "Its harmonic spectrum, by frozen waves, has a mode of 55i cm⁻¹ at q = (1/4, 1/4, 0), so the crystal may distort at 0 K, and all of this is for the undistorted structure.", "The remaining notes are on the crystal's structure and ground state.", "The crystal's relaxation moved far from the starting structure.", "The ground state's bands, in r²SCAN, touch or overlap only slightly, and that functional can close a real gap."]}, "run_times": {"this_property": ["r²SCAN DFPT Γ-point phonons with their ground state (8 atoms, 800 k-points): 3.7 min on 16 vCPUs (AMD EPYC)."]}}